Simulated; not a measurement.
{"material": "Pm-3m YPd₃(111) on P6₃/mmc Ti₂AlN(0001)", "family": "joints between two conductors", "design": {"substrate": "Ti2AlN", "film": "YPd3", "fit": 1}, "method": "One abrupt interface between two stoichiometric slabs in vacuum, at 0 K, with the film strained to the substrate. Indices are on the axes of each space group's standard setting. Each crystal was relaxed beforehand in r²SCAN+rVV10 in VASP. The learned potential PET-MAD ranked its faces and endings, and with D3 chose the arrangement, and but for magnetic metals and some other magnets set the film's thinning and inner displacements and each slab's far face, which DFT holds as they are. r²SCAN+rVV10 in our DFT code (PAW, 480 eV, dipole correction) relaxed up to 6 Å on each side of the interface, and the same atoms of each slab alone, for up to three pairs of endings. The values are those of the pair with the highest work of separation less the cost of its two cuts, which is the potential's less what the bare slabs gain in DFT.", "check_against_measurements": {"summary": "The works were compared with published values for 30 pairs. The 6 pairs of solid elements, whose values rest on estimated surface energies, were 0.27 J/m² off (root mean square), but the 24 of a metal on a carbide, nitride or boride, mostly measured as liquid drops and then raised by 28% (the median by which the solid metals' calculated surface energies exceed their liquids' measured surface tensions), were 1.3 J/m² too high on average, and their differences hardly beat predicting none (1.15 against 1.26 J/m²). The work functions of 41 faces, nearly all of elements, were 0.31 eV off, and 0.11 eV too low on average. Works between other compounds, and the distance, are unchecked. About a fifth of the library was added after this comparison: most of its magnets, ordered alloys and semimetals, every crystal of over 24 atoms, and those with Pr, Nd or a noble gas.", "properties": {"work of separation": {"bar": "missed, with an error in a change of 1.18 J/m², against a bar of 0.45 and 1.44 for predicting no change", "least_change_taken_as_resolved": "1.45 J/m²"}, "contact potential": {"bar": "missed, with an error in a change of 0.41 eV, against a bar of 0.30 and 0.82 for predicting no change", "least_change_taken_as_resolved": "0.45 eV"}}}, "warnings": ["Nothing tests how far the two crystals would react in time, or whether this interface could be grown. Other faces, endings or oxygen contents can give very different values."], "substrate": {"formula": "Ti2AlN", "space_group": "P6_3/mmc", "lattice_lengths_A": [2.975, 2.975, 13.605], "face": "(0001)", "cells_in_the_ending": 1, "outer_planes_before_relaxing": "Ti, N at 1.2 Å, Ti at 2.3 Å", "on_the_relaxed_bare_face": "each element's outermost atom lies at a depth of 0.0 Å for Ti, 1.1 Å for N and 4.5 Å for Al", "bare_work_function_eV": 4.87}, "film": {"formula": "YPd3", "space_group": "Pm-3m", "lattice_lengths_A": [4.083, 4.083, 4.083], "face": "(111)", "cells_in_the_ending": 1, "outer_planes_before_relaxing": "YPd₃, YPd₃ at 2.4 Å", "on_the_relaxed_bare_face": "each element's outermost atom lies at a depth of 0.0 Å for Y and 0.0 Å for Pd", "note": "The lattice lengths are the unstrained crystal's, and the bare levels the strained film's.", "bare_work_function_eV": 4.12}, "fit": "1 cell of YPd₃(111) on 4 of Ti₂AlN(0001), with [1-10] along [11-20], in 30.7 Å² and 52 atoms; the film is strained by +3.0% and +3.0% in the plane and −2.3% along its normal", "values": {"work_of_separation_J_per_m2": 4.35, "shortest_distance_across_A": 2.71, "contact_potential_eV": -0.75}, "standard_errors": {}, "definitions": {"work_of_separation_J_per_m2": "The energy to part the interface into two relaxed slabs, with the film still strained.", "shortest_distance_across_A": "The shortest distance between an atom of the substrate and one of the film.", "contact_potential_eV": "The film's work function less the substrate's, on the bare faces that join."}, "search": ["the learned potential PET-MAD, with D3's dispersion, relaxed 32 placings of 2 pairs of endings, and has a work of separation of 4.74 J/m² for this one", "Ti₂AlN ends, before relaxing and in one cell of its face, in Ti, N at 1.2 Å, Ti at 2.3 Å", "YPd₃ ends, before relaxing and in one cell of its face, in YPd₃, YPd₃ at 2.4 Å"], "other_endings": ["in the same DFT with Ti₂AlN ending in Al, Ti at 2.2 Å, which ranks 0.50 J/m² behind: contact potential +0.08 eV and work of separation 3.87 J/m², with a bare work function of 4.04 eV for Ti₂AlN and Pd–Al nearest across (its joined cell's furthest atom, of Y, moved 0.30 Å)"], "bonding": "shortest distance across 2.71 Å (Pd–Ti, the film's atom first); contacts within 1.17 times their covalent radii and 0.7 Å of both atoms' shortest: Pd–Ti 29.4 per nm² at 2.71–2.82 Å, Y–Ti 9.8 per nm² at 3.15–3.16 Å", "structure": {"cell_A": [[5.95, 0.0, 0.0], [-2.975, 5.153, 0.0], [0.0, 0.0, 35.84]], "symbols": "Al Ti N Ti Al Ti N Ti Al Ti N Ti Al Ti N Ti Al Ti N Ti Al Ti N Ti Al Ti N Ti Al Ti N Ti Y Pd Pd Pd Y Pd Pd Pd Y Pd Pd Pd Y Pd Pd Pd Y Pd Pd Pd", "substrate_atoms": 32, "positions_from_the_learned_potential_A": [[0.0, 1.71, 6.52], [1.49, 0.86, 8.74], [5.95, 0.0, 9.92], [-0.0, 1.72, 11.08], [1.49, 0.86, 13.28], [0.0, 1.71, 15.5], [0.0, 0.0, 16.65], [1.49, 0.86, 17.83], [-1.49, 4.29, 6.52], [-0.0, 3.43, 8.74], [4.46, 2.58, 9.92], [-1.49, 4.29, 11.08], [-0.0, 3.44, 13.28], [-1.49, 4.29, 15.5], [4.46, 2.57, 16.67], [-0.0, 3.43, 17.79], [2.98, 1.71, 6.52], [4.46, 0.86, 8.74], [2.97, 0.0, 9.92], [2.97, 1.72, 11.08], [4.46, 0.86, 13.28], [2.97, 1.71, 15.5], [2.97, 0.0, 16.65], [4.46, 0.86, 17.79], [1.49, 4.29, 6.52], [2.97, 3.43, 8.74], [1.49, 2.58, 9.92], [1.49, 4.29, 11.08], [2.98, 3.44, 13.28], [1.49, 4.29, 15.5], [1.49, 2.57, 16.65], [2.98, 3.43, 17.79], [4.46, 2.58, 29.32], [2.97, 5.15, 29.28], [2.96, 0.0, 29.28], [1.48, 2.56, 29.28], [1.47, 4.29, 27.05], [2.98, 1.72, 27.04], [-0.02, 1.72, 27.04], [-1.5, 4.27, 27.04], [1.48, 0.85, 24.75], [-0.01, 3.43, 24.75], [2.97, 3.43, 24.75], [4.46, 0.85, 24.75], [4.46, 2.57, 22.43], [0.03, 0.02, 22.47], [2.92, 0.02, 22.47], [1.48, 2.52, 22.47], [1.48, 4.29, 20.42], [2.92, 1.69, 19.99], [0.04, 1.69, 19.99], [-1.49, 4.35, 19.99]], "relaxed_positions_A": [[0.0, 1.71, 6.52], [1.49, 0.86, 8.74], [5.95, 0.0, 9.92], [-0.0, 1.72, 11.08], [1.49, 0.86, 13.28], [0.0, 1.71, 15.52], [-0.0, -0.0, 16.67], [1.49, 0.86, 17.86], [-1.49, 4.29, 6.52], [-0.0, 3.43, 8.74], [4.46, 2.58, 9.92], [-1.49, 4.29, 11.08], [0.0, 3.44, 13.28], [-1.49, 4.29, 15.51], [4.46, 2.57, 16.69], [-0.01, 3.43, 17.8], [2.98, 1.71, 6.52], [4.46, 0.86, 8.74], [2.97, 0.0, 9.92], [2.97, 1.72, 11.08], [4.46, 0.86, 13.28], [2.97, 1.71, 15.51], [2.98, -0.0, 16.67], [4.46, 0.86, 17.81], [1.49, 4.29, 6.52], [2.97, 3.43, 8.74], [1.49, 2.58, 9.92], [1.49, 4.29, 11.08], [2.98, 3.44, 13.28], [1.49, 4.29, 15.5], [1.49, 2.58, 16.67], [2.98, 3.43, 17.8], [4.46, 2.58, 29.36], [2.97, 5.16, 29.32], [2.96, 0.01, 29.32], [1.48, 2.57, 29.32], [1.48, 4.29, 27.08], [2.98, 1.73, 27.08], [-0.02, 1.72, 27.08], [-1.5, 4.28, 27.08], [1.48, 0.86, 24.79], [-0.0, 3.43, 24.79], [2.97, 3.43, 24.79], [4.46, 0.86, 24.79], [4.46, 2.57, 22.47], [0.04, 0.02, 22.49], [2.92, 0.02, 22.49], [1.48, 2.52, 22.49], [1.48, 4.29, 20.45], [2.92, 1.69, 20.01], [0.05, 1.68, 20.02], [-1.49, 4.35, 20.01]], "largest_force_eV_per_A": 0.021}, "run_times": ["structure search with the learned potential PET-MAD and D3 (52 atoms): 67 s on 16 vCPUs (AMD EPYC).", "r²SCAN+rVV10 relaxation of a slab in our DFT code, 5 runs (20 to 52 atoms): 22 to 156 s each on 16 vCPUs (AMD EPYC, Intel Xeon).", "r²SCAN+rVV10 single point of a slab in our DFT code, 5 runs (20 to 52 atoms): 14 to 108 s each on 16 vCPUs (AMD EPYC)."]}